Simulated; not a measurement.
{"formula": "AgAlSe2", "space_group": "I-42d", "property": "core-level binding energy in X-ray photoemission", "of": {"line": "Al 2p3/2"}, "method": {"name": "HSE06 without the valence electrons' spin–orbit coupling, with a core electron taken out of one atom in a supercell of 64 atoms, and the valence electrons relaxed (ΔSCF)", "program": "dft", "known_error": "In our tests without moments, this calculation in HSE06 missed 25 measured lines of B to Ti by 0.45 eV on average, mostly on the low side."}, "notes": ["The hole leaves the supercell charged. The DFT code adds 0.29 eV for its periodic images, with the electrons' permittivity of 5.9 to 6.2 that it gives in r²SCAN.", "Counted from the valence band's top, an energy tells as much of that top as of the atom's charge, and a spectrum that is counted from the Fermi level would lie higher.", "The energies are the calculation's own, with no measured line to set their scale. In the supercell, the DFT code's search for a lower state of the electrons was off. Satellites, vibrations and surfaces are left out.", "The remaining notes are on the crystal's structure and ground state.", "r²SCAN puts Cu's and Ag's filled d levels too high, so such a compound's gap is typically 0.6 to 1.1 eV too narrow, and can close."], "values": {"binding_energy_from_the_valence_band_top_eV": 73.15, "counted_from": "the valence band's top"}, "structure": {"cell": {"a": 6, "c": 10.939}, "sites": [["Ag", "4a", 0, 0, 0], ["Al", "4b", 0, 0, 0.5], ["Se", "8d", 0.2876, 0.25, 0.125]], "relaxed_in": "r²SCAN", "starting_structure": "a measured one from the Crystallography Open Database"}, "ground_state": {"method": "r²SCAN", "program": "dft", "energy_above_hull_meV_per_atom": 0, "magnetic_order": "none"}, "notes_on_the_results": {"notes": ["The same calculation in plain r²SCAN gives 75.06 eV. Part of that difference is the core's own, and alike in all of the element's crystals."]}, "run_times": {"this_property": ["HSE06 single point (8 atoms, 72 k-points): 30 s on 16 vCPUs (Intel Xeon).", "r²SCAN DFPT permittivity and Born charges with their ground state (8 atoms, 5×5×5 k-mesh, 5×5×5 k-mesh for the density and further k-points of its own for the field's response): 20 s on 16 vCPUs (AMD EPYC).", "pydefect, image-charge correction: 2 s on 4 vCPUs (AMD EPYC).", "HSE06 ΔSCF core-level binding energy from a ground state and a spin-polarised core-hole run (64 atoms, 9 k-points): 30 min on 32 vCPUs (AMD EPYC).", "r²SCAN single point (8 atoms, 72 k-points): 7 s on 4 vCPUs (AMD EPYC).", "r²SCAN ΔSCF core-level binding energy from a ground state and a spin-polarised core-hole run (64 atoms, 9 k-points): 2.0 min on 16 vCPUs (AMD EPYC).", "Together these used 17 vCPU-hours."]}}